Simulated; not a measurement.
{"formula": "YIrB", "space_group": "P-6m2", "property": "Bader charges", "method": {"name": "r²SCAN, with Bader's analysis of the density", "program": "our DFT code", "known_error": "In our tests on over 100 crystals, our DFT code's and VASP's mean charges of an element differed by 0.01 e in the median, and by about 0.3 e at most, in perchlorates, where our DFT code's match a calculation with all the electrons."}, "notes": ["A Bader charge is not an oxidation state: in a salt it's usually smaller, and in an alloy it also counts how the atoms share the space.", "Our own script averages the atoms' charges, and gives any maximum of the density on a bond between two like atoms of a non-metal or metalloid to those atoms.", "Electrons between the atoms, as in an electride, count as an atom's unless the density has a maximum there.", "The values leave out spin–orbit coupling."], "values": {"mean_charges_e": {"Y": 1.76, "Ir": -1.63, "B": -0.13}, "mean_basin_volumes_Å3": {"Y": 14.7, "Ir": 24.7, "B": 10.4}}, "structure": {"cell": {"a": 3.652, "c": 4.311}, "sites": [["Y", "1a", 0, 0, 0], ["Ir", "1d", "1/3", "2/3", 0.5], ["B", "1f", "2/3", "1/3", 0.5]], "relaxed_in": "r²SCAN", "starting_structure": "a calculated one from the Alexandria database"}, "ground_state": {"method": "r²SCAN", "program": "our DFT code", "energy_above_hull_meV_per_atom": 75, "magnetic_order": "none"}, "run_times": {"this_property": ["Our DFT code, r²SCAN single point with Bader charges (3 atoms, 4,860 k-points): 13 s on 4 vCPUs (AMD EPYC)."]}}